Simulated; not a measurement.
{"material": "amorphous Al₂O₃", "defect": "interstitial Na", "method": "These results are calculated by density functional theory, in the hybrid HSE06 unless a key names another functional. The film is modelled by 6 periodic cells, with no surface, which were chosen from 8 for a low energy and a wide gap. First the learned potential PET-MAD-S 1.6 quenched them from the melt at about 60 K/ps, with springs to keep hot anions from pairing. r²SCAN then aged each by keeping whichever of over 100 local disturbances lowered it, and r²SCAN+rVV10 relaxed it to zero stress. Plain r²SCAN then relaxed its atoms once more. Each site is a random hollow of a cell. The film only relaxes about the defect, and isn't melted or annealed with it, so an impurity that was there during growth may be bonded otherwise. The search can move the defect by a bond or more, and to another place at each charge. Our plane-wave PAW DFT code relaxed each charge at fixed volume and spin, first in r²SCAN (500 eV) from distorted starts and from the neighbouring charges' structures, and then in HSE06 (450 eV) from the best of those, at the k-point (¼, ¼, ¼), with Γ too for the band edges. Spin–orbit coupling and zero-point motion are left out. Charged cells have Kumagai and Oba's correction, and vertical levels that of Gake et al., both in our own code, with the film's dielectric constants from perturbation theory in r²SCAN, at Γ in one to three of its cells.", "known_error": "In our tests, mostly on vacancies, H and main-group guests in oxides and nitrides, a site's thermodynamic level in HSE06 moved by 0.05 eV in VASP at the same structures (root mean square), by 0.2 in a cell four times as large, and by 0.2 with 60% more starts, which moved a mean of six sites by 0.1. Most hardly moved, and a few by 1 eV or more. Those starts moved HSE06's vertical levels by 0.4 eV, and formation energies in both HSE06 and r²SCAN by 0.2, apart from two sites in Si₃N₄. Where we compared them, HSE06's gaps of such cells lay from about 1.5 eV under measured ones (SiO₂ and AlN) to about 1 over (Nb₂O₅), so whether a level near an edge is in a real film's gap isn't settled.", "check_against_measurements": "In HSE06, eleven vertical levels in amorphous oxides were 0.9 eV from measured absorption, photoemission and detrapping energies (root mean square), which misses our bar of 0.6, though an absorption also has the attraction that these leave out. The error in a change was 1.2 eV, against 2.1 for predicting none. HSE06's thermodynamic levels in two silicate glasses failed against redox potentials in melts: under 80% of pairs were in order, and changes were worse than predicting none. A melt compensates each charge and these cells don't, and the errors follow the defect's charge, by about 1 eV for each unit.", "definitions": "A level is the Fermi level at which two relaxed charges are equal in energy, whatever barrier lies between them. A vertical level keeps the atoms of its first charge, and has no attraction between electron and hole. Each method's edges are its own highest filled and lowest empty levels of the same cell with nothing added. They can be tail states, and they and the film's own traps can lie on the miscoordinated atoms that a fast quench leaves. U is the level at which a charge gains an electron less that at which it loses one. It is given only at sites where every carrier is on or beside the defect, and the spin on the Na changes in both steps with no bond between anions made or broken, so its mean needn't be the difference of the mean levels. A carrier counts as spread if under about half of it lies in a sphere of 15 atoms' volume. So small a cell can't hold a shallow, hydrogen-like state. A state with no unpaired electron is spin-restricted. Each method has its own state of each charge, which is the lowest that it found, except that one with a spread carrier has to be 0.7 eV lower to count, and one with a carrier trapped elsewhere 0.5 eV. Charges that weren't tried can be lower, as the film itself can trap further carriers. A bond is any contact within 0.45 Å of the covalent radii's sum that no third atom bridges at over 80°. Formation energies have the Fermi level at the method's own valence edge, and exchange atoms with bcc Na. They leave out what the glass itself gained, where undoing the defect shows a gain. If the Na held all the change, its formal valence would be the charge. An atom's spin or share is that in its Voronoi cell.", "charges_tried": ["+1", "0"], "site": "4 of 6", "place_angstrom": [6.07, 1.34, 6.94], "the_host_cells_atoms_by_number_of_bonds_in_r2scan": {"Al": {"4": 21, "5": 19, "6": 4}, "O": {"2": 3, "3": 55, "4": 8}}, "structure_before_relaxing_made_from_the_r2scan_host": {"lattice_angstrom": [[10.424, -0.027, -0.093], [-0.027, 10.313, 0.183], [-0.093, 0.183, 10.787]], "positions_angstrom": {"Al1": [9.85, 7.89, 7.23], "Al2": [8.38, 10.27, 3.46], "Al3": [8.18, 6.14, 5.24], "Al4": [0.93, 5.05, 7.98], "Al5": [5.69, 5.9, 3.45], "Al6": [1.79, 2.8, 6.66], "Al7": [2.08, 7.62, 9.2], "Al8": [0.08, 8.21, 1.06], "Al9": [9.79, 3.28, 1.02], "Al10": [8.71, 2.98, 4.95], "Al11": [10.12, 2.55, 9.22], "Al12": [8.47, 6.77, 2.45], "Al13": [10.08, 0.54, 0.66], "Al14": [3.24, 4.98, 10.33], "Al15": [7.33, 9.26, 1.21], "Al16": [2.07, 2.69, 1.3], "Al17": [3.7, 8.1, 3.71], "Al18": [0.57, 10.31, 8.27], "Al19": [4.55, 8.71, 7.82], "Al20": [1.11, 3.77, 4.0], "Al21": [7.0, 4.53, 1.14], "Al22": [7.27, 2.22, 7.83], "Al23": [0.56, 6.94, 4.16], "Al24": [3.09, 0.66, 7.78], "Al25": [1.94, 8.87, 6.0], "Al26": [5.42, 0.74, 9.89], "Al27": [2.8, 9.81, 0.2], "Al28": [8.32, 0.25, 6.35], "Al29": [4.83, 7.76, 10.85], "Al30": [5.78, 5.76, 9.36], "Al31": [1.36, 9.85, 2.83], "Al32": [8.49, 5.01, 8.98], "Al33": [4.83, 2.98, 2.82], "Al34": [5.96, 4.3, 5.68], "Al35": [7.58, 2.14, 2.01], "Al36": [8.29, 9.9, 9.42], "Al37": [4.92, 10.07, 2.38], "Al38": [0.58, 5.84, 0.12], "Al39": [6.44, 8.54, 5.09], "Al40": [7.16, 7.53, 7.83], "Al41": [3.32, 6.19, 6.44], "Al42": [2.79, 5.4, 2.52], "Al43": [4.75, 3.17, 8.2], "Al44": [2.83, 1.24, 3.98], "O45": [5.56, 4.17, 3.92], "O46": [1.97, 10.01, 4.57], "O47": [4.52, 1.31, 3.33], "O48": [7.72, 4.46, 5.35], "O49": [6.88, 5.97, 2.14], "O50": [10.33, 3.52, 5.09], "O51": [4.58, 10.24, 8.76], "O52": [5.96, 8.41, 6.79], "O53": [3.22, 9.2, 2.4], "O54": [8.24, 1.85, 3.64], "O55": [3.39, 2.39, 7.51], "O56": [9.81, 0.73, 9.14], "O57": [4.82, 5.53, 5.99], "O58": [9.09, 9.28, 0.43], "O59": [5.7, 8.5, 1.32], "O60": [8.51, 8.28, 8.72], "O61": [3.24, 8.37, 10.4], "O62": [0.69, 3.5, 2.28], "O63": [7.19, 5.14, 10.3], "O64": [3.4, 7.29, 7.88], "O65": [0.7, 7.7, 10.39], "O66": [2.95, 3.34, 10.73], "O67": [8.33, 1.98, 6.3], "O68": [3.35, 9.64, 6.79], "O69": [8.52, 3.22, 8.68], "O70": [0.81, 8.07, 2.81], "O71": [9.85, 5.92, 7.98], "O72": [3.28, 3.71, 2.51], "O73": [7.43, 0.41, 7.87], "O74": [9.67, 6.57, 1.18], "O75": [8.33, 7.39, 6.39], "O76": [7.07, 5.76, 8.03], "O77": [0.75, 3.31, 8.11], "O78": [4.43, 4.73, 8.86], "O79": [4.77, 5.8, 0.14], "O80": [2.07, 4.93, 6.65], "O81": [6.86, 10.19, 10.44], "O82": [9.73, 9.74, 6.96], "O83": [2.08, 0.24, 9.22], "O84": [9.32, 6.28, 3.92], "O85": [8.41, 3.87, 1.92], "O86": [2.13, 5.55, 0.95], "O87": [8.74, 1.76, 0.73], "O88": [8.11, 8.49, 2.66], "O89": [1.13, 9.77, 0.95], "O90": [5.97, 3.09, 6.9], "O91": [7.7, 9.79, 5.05], "O92": [1.84, 5.76, 9.33], "O93": [1.09, 8.53, 7.98], "O94": [2.3, 2.68, 4.87], "O95": [6.9, 0.36, 2.12], "O96": [0.58, 2.12, 0.19], "O97": [2.08, 1.26, 2.37], "O98": [9.89, 4.59, 10.34], "O99": [0.5, 7.74, 5.73], "O100": [5.18, 9.02, 3.98], "O101": [2.96, 7.53, 5.2], "O102": [1.43, 1.04, 6.93], "O103": [5.89, 2.27, 9.2], "O104": [5.72, 7.63, 9.23], "O105": [1.58, 5.5, 3.81], "O106": [10.02, 0.15, 2.51], "O107": [4.37, 0.39, 0.47], "O108": [6.69, 6.85, 4.54], "O109": [6.06, 3.04, 1.57], "O110": [4.11, 6.49, 2.99], "Na111": [6.07, 1.34, 6.94]}}, "gap_in_hse06_ev": 5.44, "gap_in_r2scan_ev": 4.34, "levels": [{"charges": "+1/0", "above_valence_edge_in_hse06_ev": 5.18, "below_conduction_edge_in_hse06_ev": 0.26, "above_valence_edge_in_r2scan_ev": 4.29, "notes_on_hse06": ["Here a carrier lies mainly on the film's atoms beyond the defect's first neighbours at charge 0, in a trap that the film has anyway or that the defect made."]}], "states_in_hse06": [{"charge": "+1", "unpaired_electrons": 0, "lowest_of_the_charges_tried_at_fermi_levels": "below 5.18 eV", "formation_energy_in_r2scan_ev": -3.33, "correction_included_in_hse06_ev": 0.36, "bonds_of_the_added_Na": "O at 2.38, O at 2.55, O at 2.65, O at 2.67, O at 2.72 Å", "unpaired_electrons_tried_in_either_method": [0], "starts": {"HSE06": 1, "r²SCAN": 7}, "largest_force_ev_per_angstrom": 0.017, "relaxed_positions_of_atoms_that_moved_over_0.15_angstrom": {"Na111": [5.35, 0.72, 5.6]}}, {"charge": "0", "unpaired_electrons": 1, "carriers": "some trapped elsewhere in the film", "lowest_of_the_charges_tried_at_fermi_levels": "above 5.18 eV", "formation_energy_in_r2scan_ev": 0.96, "bonds_of_the_added_Na": "O at 2.40, O at 2.57, O at 2.72, O at 2.77 Å", "atoms_with_most_spin": [{"atom": "Al34", "spin": 0.27, "from_the_added_atom_angstrom": 3.2, "bonds": "O at 1.71, O at 1.80, O at 1.83, O at 1.84 Å"}, {"atom": "Al33", "spin": 0.18, "from_the_added_atom_angstrom": 3.3, "bonds": "O at 1.77, O at 1.77, O at 1.80, O at 1.83 Å"}, {"atom": "Na111", "spin": 0.12}], "unpaired_electrons_tried_in_either_method": [1], "starts": {"HSE06": 2, "r²SCAN": 15}, "largest_force_ev_per_angstrom": 0.025, "relaxed_positions_of_atoms_that_moved_over_0.15_angstrom": {"Al5": [5.68, 6.17, 3.23], "Al34": [5.81, 4.13, 5.44], "O45": [5.5, 4.51, 3.66], "O48": [7.6, 4.43, 5.25], "O49": [6.93, 6.1, 1.99], "O50": [10.21, 3.65, 5.01], "O57": [4.8, 5.36, 6.08], "O110": [4.03, 6.65, 2.92], "Na111": [5.43, 0.98, 5.48]}}]}